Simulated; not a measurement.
{"formula": "TlAlSiO4", "space_group": "Pnma", "property": "point defect", "of": {"defect": "Tl vacancy"}, "method": {"name": "HSE06 supercell at one k-point, with the atoms held where r²SCAN left them after a search in PBEsol, and corrected for its size", "program": "VASP 6.6.1, with our DFT code for the band gap and the permittivities, and pydefect 0.10.1 for the correction", "known_error": "This sort of defect wasn't checked systematically, but donors' levels deeper than 0.1 eV were 0.3 eV from measured ones on average, and anion vacancies' 0.5 eV; it binds localised holes less deeply than our study in r²SCAN, by up to 2 eV in the widest gaps."}, "notes": ["Charges from +1 to −1 were calculated, in a supercell of 56 atoms whose images lie 9.8 Å apart. There, at one mean-value k-point, away from Γ, VASP relaxed eight defect structures with PBEsol, and then, with r²SCAN, the best at each charge that the defect held. A relaxation stops, often at its first step in the second functional, once it is predicted to gain under 4 meV more in the first or 8 meV in the second, and that gain is counted. One that runs out of steps may have up to 50 meV left. The size correction (after Kumagai and Oba) uses a static permittivity of 10 to 23 by axis.", "In such a compound of Tl, HSE06's gap may be too wide as well as too narrow, and the levels' depths err with it.", "The remaining notes are on the crystal's structure and ground state.", "The gap in r²SCAN is typically 20 to 30% too narrow, by our tests.", "With spin–orbit coupling a gap in r²SCAN is usually too narrow, so it needn't be nearer the real one than the gap without."], "caution": "Some of these results are doubtful; see the notes after them.", "values": {"host_band_gap_eV": 4.82, "stable_charges": [0, -1], "further_charges_may_be_stable": true, "transition_levels": [{"charges": "0/-1", "above_valence_band_eV": 0.82, "below_conduction_band_eV": 4.0}]}, "structure": {"cell": {"a": 8.198, "b": 5.408, "c": 9.51}, "sites": [["Tl", "4c", 0.009, 0.25, 0.1834], ["Al", "4c", 0.3079, 0.25, 0.9124], ["Si", "4c", 0.2087, 0.25, 0.5731], ["O", "4c", 0.0148, 0.25, 0.562], ["O", "4c", 0.269, 0.25, 0.734], ["O", "8d", 0.2146, 0.5075, 0.9932]], "relaxed_in": "r²SCAN", "starting_structure": "a measured one from the Crystallography Open Database"}, "ground_state": {"method": "r²SCAN", "program": "our DFT code", "energy_above_hull_meV_per_atom": 0, "magnetic_order": "none"}, "notes_on_the_results": {"notes": ["VASP then ran HSE06 on three of the defect's structures and on the perfect cell, with the atoms held. Those are the states that were stable in r²SCAN or might become so, and the hybrid hasn't tested any other charge. The valence-band top is the perfect cell's highest level, moved by r²SCAN's step from its k-point to the true top, and the gap of 4.8 eV is HSE06's by our DFT code. These values leave out spin–orbit coupling, which narrows the ground state's gap by 0.22 eV.", "As the Fermi level rises through the gap, the defect's charge goes from 0 to −1. (0/−1) lies 0.82 eV above the valence-band top and 4.00 eV below the conduction-band bottom. No positive state was found to be stable in the gap (but no starting structure put a second hole into the first one's distortion).", "Counting from the valence-band top, the study from r²SCAN's energies, in the same gap, has (0/−1) at 1.29 eV. That study's energy at a charge of 0 isn't plain r²SCAN's, whose self-interaction tends to spread a carrier. The trapped hole's energy is taken from its orbital, as calculated in the same structure without that carrier.", "At a charge of −1, its 6 nearest O (at first 2.81 to 3.30 Å away) move about 0.05 Å outwards. At a charge of 0, with one unpaired electron and 47% of the atoms' spin on one Tl, its 6 nearest O (at first 2.81 to 3.30 Å away) move by up to 0.2 Å outwards and 0.2 Å inwards.", "With self-interaction taken out, the study in r²SCAN traps a hole 1.29 eV from the valence-band top, at a charge of 0. Methods can differ by half an eV or more on such a carrier, even on one structure.", "At a charge of +1, r²SCAN's own state would be stable. It is left out, since this method can't put a further hole's energy on the same footing as the trapped first one's, so the defect may well turn positive.", "The remaining notes are on the crystal's structure and ground state.", "The crystal's relaxation began in space group P2_1/c with 28 atoms in the primitive cell, and ended within 0.03 Å of the higher symmetry of space group Pnma.", "Learned potentials relaxed some other structures of this formula and put them higher, and DFT didn't calculate them, so one may still be lower."]}, "run_times": {"this_property": ["Our DFT code, r²SCAN single point (28 atoms, 24 k-points): 19 s on 4 vCPUs (Intel Xeon).", "Our DFT code, r²SCAN single point (28 atoms, 90 k-points): 19 s on 16 vCPUs (Intel Xeon).", "Our DFT code, HSE06 single point (28 atoms, 18 k-points): 2.0 min on 16 vCPUs (Intel Xeon).", "Our DFT code, r²SCAN single point with band energies (28 atoms, 54 k-points, bands at 4 k-points): 13 s on 16 vCPUs (Intel Xeon).", "Our DFT code, r²SCAN DFPT Γ-point phonons, permittivity and Born charges with their ground state (28 atoms, 24 k-points, further k-points of its own for the field's response): 62 s on 16 vCPUs (AMD EPYC).", "pydefect, finite-size charge corrections, 17 runs: 2 to 3 s each on 4 vCPUs, summing to 42 s.", "Its runs, timed or not, include those on the perfect crystal, and the semilocal search for the defect's structures."]}}